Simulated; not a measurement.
{"property": "migration barrier of a dopant or an impurity", "host": "GaSb", "host_structure": "zinc-blende", "guest": "Al", "defect": "interstitial Al", "charge": 1, "unpaired_electrons": 0, "choice_of_charge": "A rough first look in r²SCAN tried the charges +3 and +1, and set aside +3, for which it had no lowest form that held its carriers. This one was taken as the only one left. It needn't be the stable one at a given Fermi level.", "definition": "The highest point of the lowest path that was found on which the guest can travel without end in at least one direction, counted from the defect's lowest form (a form is a relaxed local minimum), at a fixed charge and spin. As for diffusion in equilibrium, the path needn't pass through that form, though a guest that starts there has to get out of it first. The guest may take a host atom's site while that atom stays beside it (within 3.3 Å for the lowest form, unless the path has a lower one, and about 4.7 Å on the way, or 0.3 Å more in the larger cell). It leaves out the energy to form the defect, and any trapping at others.", "method": "Plane-wave PAW DFT in our DFT code, on the host's r²SCAN lattice, with the supercell fixed and all atoms free. Forms were relaxed from many starts and joined by climbing-image elastic bands, in r²SCAN at 420 eV, in 64 sites with 2×2×2 k-points. The search then went on from its low forms and hops in 128 sites with one mean-value k-point. In all it took 75 relaxations and 37 bands in r²SCAN. r²SCAN's barrier is from single points on the deciding structures, at 520 eV with 2×2×2 k-points. HSE06's adds to each of those the change from r²SCAN to HSE06 in the 64-site cell, where both relaxed the forms and the bands. HSE06 had no search of its own. The barrier has no spin polarisation. Single points at 420 eV, with the searches' k-points, then tested the lowest form and the highest saddle against r²SCAN's triplet and, if that lay under 2.5 eV above, against a start with opposite spins. Warnings about magnetism can come from those. A charged cell has a uniform background, and no correction, which would nearly cancel in a barrier. There is no zero-point, thermal, spin–orbit or added dispersion term.", "known_errors": "Against measured barriers of interstitials, r²SCAN missed 13 in covalent semiconductors, mostly silicon, by 0.11 eV on average (at worst 0.75 too low); 5 of H, Li and He in TiO₂, SnO₂ and In₂O₃ by 0.42 eV on average (at worst 1.15 too low); and 10 loosely measured ones, most in nitrides, by 0.43 eV on average (at worst 1.15 too low). HSE06 did about as well. None was of a halogen or in HfO₂, ZrO₂ or Al₂O₃, and a measured barrier can include trapping or be along a harder direction. The search can miss a lower form or path. A second one, with other random starts and twice the effort, moved 3 of 97 barriers by over 0.1 eV. VASP, on the same structures, came within 0.02 eV of 18 r²SCAN barriers of closed-shell defects in hosts with a gap, on average, and 0.11 at worst.", "migration_barrier_eV": {"r2SCAN": 1.75, "HSE06": 1.79}, "r2SCAN_barrier_is_for_travel": "in all three dimensions", "directions": {"about": "These are r²SCAN's as relaxed, and those by extent count from form A. Directions and planes are in the conventional cell, and stand for their equivalents, which together may span more dimensions than one path does. All but the lowest had a lighter search, and so are upper bounds.", "r2SCAN_barriers_by_extent_of_travel_eV": {"in all three dimensions": 1.73}, "if_it_never_rests_on_a_host_site": {"r2SCAN_barrier_eV": 1.28, "from_a_form_whose_r2SCAN_energy_is_eV": 0.65, "which_is": "Al between the sites. Nearest to the guest are 4 Ga at 2.76 to 2.78 Å and 6 Sb at 3.08 to 3.12 Å."}}, "path": {"about": "Structures and energies here are r²SCAN's as relaxed, before the final single points, and energies count from form A. A letter stands for all of a form's copies by symmetry, and a hop may be taken either way. Up to five of the lowest forms are listed, with those on the path. Other atoms than those named may lie well off their sites.", "forms": {"A": {"r2SCAN_energy_eV": 0.0, "is": "Al on a site of Ga, with a displaced Ga atom 2.8 Å from it. Nearest to the guest are 4 Sb at 2.65 to 2.72 Å and 1 Ga at 2.75 Å."}, "B": {"r2SCAN_energy_eV": 0.37, "is": "Al on a site of Ga, with a displaced Ga atom 3.1 Å from it. Nearest to the guest are 4 Sb at 2.66 to 2.74 Å and 1 Ga at 3.06 Å."}, "C": {"r2SCAN_energy_eV": 0.65, "is": "Al between the sites. Nearest to the guest are 4 Ga at 2.76 to 2.78 Å and 6 Sb at 3.08 to 3.12 Å."}, "D": {"r2SCAN_energy_eV": 0.92, "is": "Al between the sites. Nearest to the guest are 4 Sb at 2.73 to 2.76 Å and 6 Ga at 3.13 to 3.15 Å."}, "E": {"r2SCAN_energy_eV": 1.87, "is": "Al between the sites. Nearest to the guest are 1 Ga at 2.48 Å, 1 Sb at 2.63 Å, 2 Ga at 2.80 to 2.86 Å and 1 Sb at 2.98 Å."}}, "hops": [{"hop": 1, "between": ["C", "A"], "largest_moves": "Ga by 2.7 Å and Al by 2.6 Å", "r2SCAN_energies_along_it_eV": [0.65, 0.81, 1.38, 1.73, 1.5, 1.13, 0.55, 0.09, 0.01], "is_the_highest": true}], "a_sequence_of_hops_that_repeats": [1, 1], "at_the_highest_saddle": "Nearest to the guest are 3 Sb at 2.64 to 2.83 Å, 2 Ga at 2.83 to 3.00 Å and 2 Ga at 3.22 Å."}, "r2SCAN_as_relaxed_by_sites_in_the_supercell_eV": {"64": 1.73, "128": 1.73, "64, for the larger cell's form and saddle": 1.73}, "structures": {"about": "The cells are the host's r²SCAN ones. The atoms are those within 4.5 Å of the guest, in Å from it, as r²SCAN relaxed them. The saddle needn't lie beside the lowest form.", "space_group": "F-43m (216)", "conventional_cell_ang": [[6.132, 0.0, 0.0], [0.0, 6.132, 0.0], [0.0, 0.0, 6.132]], "supercell_ang": [[0.0, 12.265, 12.265], [12.265, 0.0, 12.265], [12.265, 12.265, 0.0]], "lowest_form": ["Al 0.00 0.00 0.00", "Sb 1.54 -1.53 1.53", "Sb -1.57 1.57 1.56", "Sb -1.56 -1.57 -1.58", "Sb 1.57 1.57 -1.57", "Ga -1.59 1.57 -1.59", "Ga -0.03 -3.04 3.04", "Ga 3.05 0.03 3.04", "Ga 3.05 -3.05 -0.04", "Ga -3.11 0.01 3.07", "Ga -3.11 -3.07 -0.01", "Ga -0.01 3.12 3.07", "Ga 3.07 0.01 -3.12", "Ga 3.07 3.12 -0.01", "Ga 0.00 -3.07 -3.12", "Ga -3.16 3.16 0.05", "Ga -3.16 -0.06 -3.17", "Ga 0.06 3.17 -3.17"], "highest_saddle": ["Al 0.00 0.00 0.00", "Sb 2.58 0.42 -0.42", "Sb -0.73 0.55 2.68", "Sb -0.73 -2.68 -0.55", "Ga 0.19 -2.00 2.00", "Ga 1.04 1.99 -1.99", "Ga -2.22 2.07 1.07", "Ga -2.22 -1.07 -2.07", "Sb -0.57 3.50 -0.46", "Sb -0.57 0.46 -3.50", "Sb -3.68 0.46 -0.46"]}, "warnings_in_any_run_including_those_set_aside": {"cutoff_below_recommended": "The cutoff of 420 eV is below the recommended 500 eV.", "neb_end_point": "The last end point has a residual force of 0.111 eV/Å, so the barrier from this end point is underestimated.", "lost_moment": "An atom or the cell lost its initial magnetic moment."}, "run_times": ["a first look at one charge, with several r²SCAN relaxations side by side, in our DFT code (65 atoms): 765 s on 16 vCPUs (AMD EPYC).", "a stretch of the search, which is many r²SCAN relaxations and elastic bands, in our DFT code, 5 runs (65 to 129 atoms): 1,637 to 6,163 s each on 16 vCPUs (AMD EPYC).", "r²SCAN single point, in our DFT code, 2 runs (65 atoms): 85 to 90 s each on 16 vCPUs (AMD EPYC).", "r²SCAN single point, at the higher cutoff and on the finer mesh, in our DFT code, 2 runs (129 atoms): 229 to 243 s each on 16 vCPUs (AMD EPYC).", "relaxations in r²SCAN and then in HSE06, in our DFT code (65 atoms): 367 s on 16 vCPUs (AMD EPYC).", "elastic bands in r²SCAN and then in HSE06, with their ends' relaxations, in our DFT code (65 atoms): 1,048 s on 32 vCPUs (AMD EPYC).", "HSE06 single point, in our DFT code (65 atoms): 339 s on 16 vCPUs (AMD EPYC).", "r²SCAN single points that test a closed shell against spin-polarised states, in our DFT code (129 atoms): 509 s on 16 vCPUs (AMD EPYC).", "r²SCAN and HSE06 single points that test a closed shell against spin-polarised states, in our DFT code, 2 runs (65 atoms): 2,071 to 2,182 s each on 16 vCPUs (AMD EPYC).", "r²SCAN and HSE06 single points that test a closed shell against spin-polarised states, in our DFT code, 2 runs (65 atoms): 1,176 to 1,303 s each on 32 vCPUs (AMD EPYC)."]}